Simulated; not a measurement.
{"formula": "Ce2PdIn8", "space_group": "P4/mmm", "property": "magnetic moments under pressure", "method": {"name": "r²SCAN, from cells of slightly less and more volume with the shape and atoms relaxed, at 0 K", "program": "dft", "known_error": "In our tests of r²SCAN on three strongly magnetic metals, the net moment's fall with pressure was within 12% of the measured one in two of them, but three times too small in YFe₂, and in 29 crystals whose d ln m/d ln V was 1 or more, another meta-GGA found no magnetic order in half, and typically differed by a factor of two in the rest."}, "notes": ["The remaining notes are on the crystal's structure and ground state.", "r²SCAN leaves the 4f electron of trivalent Ce at the Fermi level, which can make an insulator a metal. A partly filled 4f shell has several states in r²SCAN, and a calculation can end in one that is up to 0.1 eV per atom above the lowest.", "r²SCAN can give a metal moments that are too large, or that the real one lacks, and can choose the wrong order."], "caution": "Some of these results are doubtful; see the notes after them.", "structure": {"cell": {"a": 4.729, "c": 12.185}, "sites": [["Ce", "2g", 0, 0, 0.3092], ["Pd", "1a", 0, 0, 0], ["In", "2e", 0, 0.5, 0.5], ["In", "2h", 0.5, 0.5, 0.3065], ["In", "4i", 0, 0.5, 0.1231]], "relaxed_in": "r²SCAN", "starting_structure": "a calculated one from the Materials Project"}, "values": {"log_moment_slope_with_log_volume": 0.65, "hydrostatic_bulk_modulus_GPa": 62.6}, "ground_state": {"method": "r²SCAN", "program": "dft", "energy_above_hull_meV_per_atom": 0, "magnetic_order": "antiferromagnetic"}, "notes_on_the_results": {"notes": ["With 2% less and more volume (steps of 0.02 in ln V), and the shape and atoms relaxed, in the same magnetic order, the pressure changes by +1.31 and −1.19 GPa, which is a bulk modulus of 62.6 GPa. Each 1% of volume changes a by 0.34% and c by 0.32%.", "The integral of the spin density's size, which is 0.21 μB per atom, changes by −1.31% when squeezed and by +1.29% when stretched, so d ln m/d ln V is 0.65.", "Its elastic constants didn't settle whether the structure is mechanically stable, and these results are for it with its symmetry kept."]}, "run_times": {"this_property": ["r²SCAN relaxation in a fixed cell, 5 runs (22 atoms, 243 k-points, spin-polarised): from 2.0 min (1 step) to 5.0 min (5 steps) on 16 vCPUs (AMD EPYC), summing to 18 min.", "r²SCAN relaxation in a fixed cell, 2 runs (22 atoms, 243 k-points, spin-polarised): 5.0 min (1 step) and 6.5 min (3 steps) on 32 vCPUs (AMD EPYC).", "Together these used 11 vCPU-hours."]}}